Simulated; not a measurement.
{"defect": "one of the stack's own Si–Si bonds", "passivant": "Cl", "place": "1.2 Å into the Si from interface 1, Si(001) under nitrided SiO₂", "stack": "nitrided SiO₂ on Si(001)", "model": "It repeats 18 Å of Si and 12 Å of amorphous SiO₂, with no vacuum. In the plane the Si has r²SCAN's lattice constant (a = 5.444 Å). The film is one small, fully bonded network of about 2.3 g/cm³, which stands in for the glass. It has six N atoms near interface 1 and three near interface 2, but its band edges and permittivity are taken as the pure oxide's. The channel's atoms with one, two and three bonds to O or N number 4, 4 and 2 at interface 1, and 4, 6 and 1 at interface 2. The cell is one of 48 networks that were annealed by switching bonds under a model of springs, with five H atoms on chosen sorts of site. The learned potential PET-MAD relaxed the lowest, and r²SCAN chose among eight for a low energy, a clean gap, a small field in the channel and a usual density. The cell was aged until 47 anneals and pushes with PET-MAD proposed nothing that r²SCAN put 0.01 eV lower. r²SCAN then relaxed its atoms and its period. A real interface has many local structures, and this is only one.", "method": "Plane-wave PAW DFT in our DFT code, with waves that fade out about a cutoff of 510 eV and end at 561, the one k-point (¼, ¼, ¼) and 0.01 eV of Gaussian smearing. The meta-GGA r²SCAN and the screened hybrid HSE06 each relaxed all the atoms, at a fixed lattice. The learned potential PET-MAD, which knows no charge, relaxed 44 starts of the bare defect and 48 with the passivant, and proposed their forms. Rough neutral single points, and then the relaxed states' orbitals, suggested which charges could be stable with the Fermi level between about -1.6 and 2.7 eV on HSE06's scale below. No charge past ±4 was tried, nor past ±2 in a cell that differs from the clean one only by an O atom or an added H. r²SCAN relaxed the likeliest forms, and any that were built by rule, with the charge +2, +1 or 0 when bare and +3, +2, +1, 0 or −1 with the passivant. In each charge that the bare defect or the passivated one held, it also relaxed any new form among the lowest two that another learned potential found from those forms and 32 or more distortions. For the bare and the passivated defect that search had two rounds, whose starts and forms are counted together, repeats included. The second had more and other distortions, and handed up to twice as many forms to r²SCAN. HSE06 relaxed the lowest of them, and further starts. Each charge's lowest state was then solved again with a free spin and a search for lower electronic states. A charge counts only if it stays at the defect, and its periodic images are removed by this study's own solution of Komsa and Pasquarello's model for layered dielectrics. The single points are only of the charges that HSE06 holds. So small a cell can't show a shallow level. A layer's band edges are calculated apart, in the same functional on a k-mesh, and lined up by the potential at its inner atoms. They are the bulk material's, and lack a thin layer's confinement, though a monolayer's are those of the lone sheet. A crystal's have r²SCAN's shift from spin–orbit coupling, which nothing else has, and a glass's lie in the tails of its bands. No energy has vibrations or temperature.", "known_errors": "Against 10 measured activation energies of H₂'s reaction with dangling bonds and of the H's loss, with zero-point terms, HSE06 was 0.35 eV off on average (16% of their size). That missed our marks, but beat predicting no change between like cases. The others' mean misses were: HISS 0.36 eV (17%), r²SCAN 0.39 eV (18%). At the Si and Ge of a channel, its barriers counted from H₂ in the gas were on average 0.33 eV too low (21%), and its energies to free an H atom 0.48 eV too high (18%). Some of the measured barriers count from H₂ dissolved in the oxide, which could move that first error by 0.1 eV (6%) either way. Those are all in Si, SiGe, SiC or SiO₂, and no other material's, passivant's or step's energy was checked. r²SCAN's anharmonic X–H stretches were on average 2.6% from 12 measured ones, some of them on free surfaces. That failed our check, as it did no better between like cases than predicting no change. Against 10 measured levels of dangling bonds at Si and SiC under SiO₂, HSE06 was 0.58 eV off on average (28% of the gap). That failed our check, as it did no better between like cases than predicting no change. On Si its +1/0 levels were on average 0.31 eV too low (28%), and its 0/−1 levels 0.13 eV too high (12%). Against 46 measured levels of main-group defects in bulk crystals, placed in the middle of such stacks' channels, HSE06 gave a value for 43, and was 0.13 eV off on average (7% of the gap). That missed our marks, but beat predicting no change between like cases. Against 24 measured levels of transition metals placed likewise, HSE06 was 0.18 eV off on average (13% of the gap). That passed our check. Against 9 measured levels in insulators, which are less surely assigned, HSE06 gave a value for 7, and was 0.54 eV off on average (8% of the insulator's calculated gap), mostly too low. That missed our marks, but beat predicting no change between like cases. Against 36 measured valence offsets at insulators, HSE06 was 0.73 eV off on average (36% of their size), mostly too low. That missed our marks, but beat predicting no change between like cases. HSE06's isotropic hyperfine couplings were a median of 22% from 9 measured ones. That missed our marks, but beat predicting no change between like cases. A 4×4 k-mesh moved r²SCAN's formation energies of seven defects by up to 0.03 eV (about 1%) in a stack on Si that is 12 Å wide, and a Si vacancy's by 0.18 eV (about 5%) in one of 11 Å. The search for forms had one round unless the method says two, and it can miss a lower one, above all in a glass. After one round, a harder search put some charge over 0.1 eV lower in r²SCAN in 18 of 70 random defects, by 0.55 eV on average (19% of those formation energies) and up to 1.3. After two, a third round did so in 8 of 50 others, by 0.47 eV on average (23% of those formation energies) and up to 1.0. A state with fewer than two unpaired electrons had our DFT code's light search for lower electronic states, and its standard one lowered none of 180 such states. In 139 defects, VASP's r²SCAN levels on the same structures differed by 0.02 eV on average (0.8% of the first layer's HSE06 gap). In 73 cases drawn at random, a wider search from another seed found a passivated form over 0.1 eV lower in r²SCAN for 21, by up to 3.44 eV (74% of its binding energy). In 69 cases, VASP's r²SCAN binding energy on the same structures differed by 0.03 eV on average (0.5%).", "notes": ["In HSE06's charge 0 the named bond is still whole, and another has broken.", "Bare: Other charges were tried only in r²SCAN, which gave none that HSE06 took up. This cell can't show a shallow level."], "conventions": "Edges, levels and orbitals count from each functional's own valence edge of Si, where that layer comes nearest to the bare defect. A built-in field makes that edge vary with depth, which moves any energy that changes the charge. A binding energy is what it takes to remove the passivant, and a reaction energy is negative where passivation gives energy off. An energy at an edge or at mid-gap has the Fermi level there in Si, and each defect in its lowest held charge. Atoms keep their numbers in the clean stack, added ones follow those, and z runs across the layers. Each near atom is at its periodic image nearest the defect, so a bond may cross the cell's edge. An IAO charge is an atom's charge in our DFT code's intrinsic atomic orbitals.", "band_edges_eV": {"HSE06": {"Si": {"valence": 0.0, "conduction": 1.13}, "amorphous SiO₂": {"valence": -3.81, "conduction": 3.66}}, "HISS": {"Si": {"valence": 0.0, "conduction": 1.41}, "amorphous SiO₂": {"valence": -4.31, "conduction": 4.23}}, "TASK": {"Si": {"valence": 0.0, "conduction": 1.0}, "amorphous SiO₂": {"valence": -3.62, "conduction": 4.88}}, "r²SCAN": {"Si": {"valence": 0.0, "conduction": 0.76}, "amorphous SiO₂": {"valence": -3.22, "conduction": 3.14}}, "G₀W₀ from HSE06, in the bulk crystal, on HSE06's scale, with no like correction to the defect's levels": {"known_error": "G₀W₀'s edges aren't shown to be better than the hybrids'. It has no vertex terms or vibrations, its gap of Si is 1.41 eV, or 26% over the 1.12 measured at room temperature, and a start from r²SCAN made seven crystals' gaps 6 to 15% narrower.", "Si": {"valence": -0.55, "conduction": 0.86}}}, "binding_energy_eV": {"against a free Cl atom": {"with both in charge 0": {"HSE06": 1.24, "HISS": 1.21, "r²SCAN": 1.59}, "at the valence edge": {"HSE06": 2.03, "HISS": 2.22, "r²SCAN": 2.03}, "at mid-gap": {"HSE06": 1.58, "HISS": 1.51, "r²SCAN": 1.96}, "at the conduction edge": {"HSE06": 2.14, "HISS": 2.14, "r²SCAN": 2.33}}}, "reaction_energy_at_mid-gap_eV": {"exchanging atoms with Cl₂ molecules": {"HSE06": -0.27, "HISS": -0.31, "r²SCAN": -0.66}, "from HCl, giving off 1/2 H₂": {"HSE06": 0.71, "HISS": 0.71, "r²SCAN": 0.31}}, "effect on the gap of Si": {"bare, it is neutral across the gap; with the passivant, it has a deep level in the gap": ["HSE06", "HISS", "TASK", "r²SCAN"]}, "lowest_held_charges_as_the_Fermi_level_rises_through_that_gap": {"bare": {"HSE06": ["0"], "HISS": ["0"], "TASK": ["0"], "r²SCAN": ["0"]}, "passivated": {"HSE06": ["+1", "−1"], "HISS": ["+1", "−1"], "TASK": ["+1", "−1"], "r²SCAN": ["+1", "−1"]}}, "charge_transition_levels_eV": {"bare": "No deep level was found.", "passivated": {"+1/0, which are never the lowest together in HSE06": {"HSE06": 0.79, "HISS": 1.01, "TASK": 0.25, "r²SCAN": 0.45}, "+1/−1": {"HSE06": 0.51, "HISS": 0.74, "TASK": 0.09, "r²SCAN": 0.23}, "0/−1, which are never the lowest together in HSE06": {"HSE06": 0.22, "HISS": 0.47, "TASK": -0.07, "r²SCAN": 0.01}}}, "agreement_of_the_functionals": {"spread_of_the_binding_energy_at_mid-gap": "0.45 eV, or 28% of HSE06's binding energy", "all_give_the_reaction_with_the_elements_one_sign": true}, "bare_at_mid-gap_in_HSE06": [{"charge": "0", "net_spin_moment_mu_B": 0, "atoms": [{"atom": "Si128", "bonds_angstrom": {"N142": 1.764, "Si117": 2.351, "Si112": 2.376, "Si129": 2.515}, "bond_angles_degrees": [102.6, 103.7, 104.7, 107.9, 115.4, 120.9], "iao_charge": 0.41, "iao_charge_in_the_clean_stack": 0.41}, {"atom": "Si129", "bonds_angstrom": {"O240": 1.678, "Si118": 2.355, "Si119": 2.355, "Si128": 2.515}, "bond_angles_degrees": [103.4, 105.1, 108.6, 108.7, 109.7, 120.7], "iao_charge": 0.53, "iao_charge_in_the_clean_stack": 0.53}], "distances_across_the_defect_angstrom": {"Si128–Si129": 2.51}, "largest_move_of_a_host_atom_angstrom": {"within 5 Å": 0.0, "beyond": 0.0}, "included_correction_for_periodic_images_eV": 0.0}], "higher_forms_with_the_passivant": {"charge +1": {"HSE06": [{"eV_higher": 0.09, "net_spin_moment_mu_B": 0, "new_bonds_angstrom": {"Si112–H132": 1.6, "Si128–Si130": 2.42, "Si128–H132": 1.68, "Si129–Cl263": 2.09}, "broken_bonds_angstrom": {"Si112–Si128": 3.23, "Si128–Si129": 4.7, "Si130–H132": 3.27}}], "r²SCAN": [{"eV_higher": 0.08, "net_spin_moment_mu_B": 0, "new_bonds_angstrom": {"Si112–H132": 1.6, "Si128–Si130": 2.43, "Si128–H132": 1.68, "Si129–Cl263": 2.1}, "broken_bonds_angstrom": {"Si112–Si128": 3.24, "Si128–Si129": 4.7, "Si130–H132": 3.28}}, {"eV_higher": 0.59, "net_spin_moment_mu_B": 0, "new_bonds_angstrom": {"Si117–H132": 1.58, "Si128–Si130": 2.45, "Si128–H132": 1.65, "Si129–Cl263": 2.11}, "broken_bonds_angstrom": {"Si117–Si128": 2.91, "Si128–Si129": 4.59, "Si130–H132": 3.76}}, {"eV_higher": 0.71, "net_spin_moment_mu_B": 0, "new_bonds_angstrom": {"Si129–Cl263": 2.11}, "broken_bonds_angstrom": {"Si118–Si129": 3.38}}]}, "charge 0": {"HSE06": [{"eV_higher": 0.04, "net_spin_moment_mu_B": 1, "new_bonds_angstrom": {"Si128–H132": 1.52, "Si129–Cl263": 2.11}, "broken_bonds_angstrom": {"Si128–Si129": 4.18, "Si130–H132": 2.18}}], "r²SCAN": [{"eV_higher": 0.03, "net_spin_moment_mu_B": 1, "new_bonds_angstrom": {"Si123–Cl263": 2.09}, "broken_bonds_angstrom": {"Si113–Si123": 3.36}}, {"eV_higher": 0.08, "net_spin_moment_mu_B": 1, "new_bonds_angstrom": {"Si128–H132": 1.52, "Si129–Cl263": 2.12}, "broken_bonds_angstrom": {"Si128–Si129": 4.17, "Si130–H132": 2.14}}, {"eV_higher": 0.22, "net_spin_moment_mu_B": 1, "new_bonds_angstrom": {"Si128–Cl263": 2.15}, "broken_bonds_angstrom": {"Si128–Si129": 4.27}}, {"eV_higher": 1.39, "net_spin_moment_mu_B": 1, "new_bonds_angstrom": {"Si130–Cl263": 2.07}, "broken_bonds_angstrom": {"Si111–Si130": 3.36}}]}, "charge −1": {"r²SCAN": [{"eV_higher": 0.68, "net_spin_moment_mu_B": 0, "new_bonds_angstrom": {"Si128–Cl263": 2.13}, "broken_bonds_angstrom": {"Si128–Si129": 4.65}}, {"eV_higher": 0.98, "net_spin_moment_mu_B": 0, "new_bonds_angstrom": {"Si128–H132": 1.48, "Si129–Cl263": 2.12}, "broken_bonds_angstrom": {"Si128–Si129": 4.19, "Si130–H132": 2.7}}]}}, "charges_tried_and_not_held_with_the_passivant": {"r²SCAN": {"+3": "a hole lay in the stack's own filled states, wholly or in part", "+2": "a hole lay in the stack's own filled states, wholly or in part"}}, "run_times": ["r²SCAN relaxation in our DFT code, 6 runs (262 atoms): 54 to 420 s each on 16 vCPUs (AMD EPYC, Intel Xeon).", "search of the defect's forms with the learned potential PET-MAD, 4 runs (262 to 263 atoms): 273 to 483 s each on 16 vCPUs (AMD EPYC, Intel Xeon).", "r²SCAN single point with a search for lower states in our DFT code, 2 runs (262 atoms): 113 to 115 s each on 16 vCPUs (AMD EPYC).", "r²SCAN rough single points on the proposed forms in our DFT code, 6 runs (262 to 263 atoms): 38 to 232 s each on 16 vCPUs (AMD EPYC, Intel Xeon, Intel Xeon 6975P-C).", "relaxations with a learned potential, and not DFT, 8 runs (262 to 263 atoms): 3 to 13 s each on one shared H100.", "HSE06 relaxation in our DFT code, 2 runs (262 atoms): 13 to 19 s each on one H200.", "HSE06 single point with a search for lower states in our DFT code, 2 runs (262 atoms): 33 to 37 s each on one H200.", "HISS single point with a search for lower states in our DFT code, 2 runs (262 atoms): 49 to 62 s each on one H200.", "TASK single point with a search for lower states in our DFT code, 2 runs (262 atoms): 124 to 135 s each on 16 vCPUs (AMD EPYC).", "r²SCAN relaxation in our DFT code, 24 runs (263 atoms): 12 to 31 s each on one H100.", "r²SCAN single point with a search for lower states in our DFT code, 3 runs (263 atoms): 12 to 14 s each on one H100.", "HSE06 relaxation in our DFT code, 7 runs (263 atoms): 17 to 45 s each on one H100.", "HSE06 single point with a search for lower states in our DFT code, 3 runs (263 atoms): 38 to 39 s each on one H100.", "HISS single point with a search for lower states in our DFT code, 3 runs (263 atoms): 51 to 72 s each on one H100.", "TASK single point with a search for lower states in our DFT code, 3 runs (263 atoms): 12 to 18 s each on one H100."]}